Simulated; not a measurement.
{"formula": "HgSb2Se2Cl2", "space_group": "C2/m", "property": "spin–orbit splittings at the band edges", "method": {"name": "r²SCAN with spin–orbit coupling", "program": "dft", "known_error": "In our tests on 11 semiconductors with no atom heavier than tellurium, r²SCAN's split-off energies were typically 5% under the measured ones (in Carrier and Wei, arXiv:cond-mat/0403409), while its gaps are usually too narrow, and its spin splittings have had only one test against measurement (Sakano et al., arXiv:1205.3005)."}, "notes": ["The bands, and so the gap, were made self-consistent with spin–orbit coupling, with no atom moved.", "The crystal has an inversion, which with time reversal keeps every level twofold, so no band's spins are split.", "Coordinates of k are in the reciprocal axes of the conventional cell.", "The remaining notes are on the crystal's structure and ground state.", "Without spin–orbit coupling, a narrow gap in r²SCAN+rVV10 of a compound of Sb, Te, Hg or Tl can be too wide as well as too narrow."], "values": {"r²SCAN_gap_without_the_coupling_eV": 0.91, "r²SCAN_gap_with_the_coupling_eV": 0.85, "valence_top_at": "near k = (1, 0.38, −0.5)", "conduction_bottom_at": "Γ", "valence_spin_splitting_meV": 0, "valence_spin_splitting_coefficient_α_eV_Å": 0, "conduction_spin_splitting_meV": 0, "conduction_spin_splitting_coefficient_α_eV_Å": 0}, "structure": {"cell": {"a": 14.533, "b": 3.942, "c": 7.107, "beta": 106.74}, "sites": [["Hg", "2a", 0, 0, 0], ["Sb", "4i", 0.1291, 0, 0.4598], ["Se", "4i", 0.2983, 0, 0.7319], ["Cl", "4i", 0.4033, 0, 0.283]], "relaxed_in": "r²SCAN+rVV10", "starting_structure": "a calculated one from the Alexandria database"}, "ground_state": {"method": "r²SCAN+rVV10", "program": "dft", "energy_above_hull_meV_per_atom": 50, "magnetic_order": "none"}, "notes_on_the_results": {"notes": ["Without the coupling, neither edge is a threefold level that lies clear of the other bands, so no split-off energy is given."]}, "run_times": {"this_property": ["r²SCAN single point, 2 runs (7 atoms): 7 s (60 k-points) and 15 s (225 k-points) on 4 vCPUs (Intel Xeon).", "r²SCAN single point with band energies (7 atoms, 135 k-points, bands at 196 k-points): 5 s on 16 vCPUs (AMD EPYC).", "r²SCAN single point with band energies (7 atoms, 135 k-points, bands at 13 k-points): 12 s on 4 vCPUs (Intel Xeon).", "r²SCAN+SOC single point with band energies (7 atoms, 80 k-points, with a search for the band edges over many further k-points): 36 s on 16 vCPUs (Intel Xeon).", "Together these used 13 vCPU-minutes."]}}